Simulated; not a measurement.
{"formula": "CuBeGaSe3", "space_group": "Cm", "property": "point defect", "of": {"defect": "Ga on Be's site"}, "method": {"name": "r²SCAN supercell at one k-point, searched from several starting structures in PBEsol, corrected for its size, and set against HSE06's band edges", "program": "VASP 6.6.1, with our DFT code for the band edges and the permittivity, and pydefect 0.10.1 for the correction"}, "notes": ["Charges from +1 to −1 were calculated, in a supercell of 54 atoms whose images lie 11.5 Å apart. There, at one mean-value k-point, away from Γ, VASP relaxed twelve defect structures with PBEsol, and then, with r²SCAN, the best at each charge that the defect held. A relaxation stops, often at its first step in the second functional, once it is predicted to gain under 4 meV more in the first or 8 meV in the second, and that gain is counted. One that runs out of steps may have up to 50 meV left. The size correction (after Kumagai and Oba) uses a static permittivity of 9.7 to 10.3 by axis.", "Only the nearest neighbours are listed, so longer bonds may be left out.", "The remaining notes are on the crystal's structure and ground state.", "r²SCAN puts Cu's and Ag's filled d levels too high, so such a compound's gap is typically 0.6 to 1.1 eV too narrow, and can close."], "caution": "Some of these results are doubtful; see the notes after them.", "structure": {"cell": {"a": 12.736, "b": 3.841, "c": 5.482, "beta": 115.42}, "sites": [["Cu", "2a", 0, 0, 0], ["Be", "2a", 0.3395, 0, 0.3417], ["Ga", "2a", 0.6694, 0, 0.6829], ["Se", "2a", 0.1771, 0, 0.4139], ["Se", "2a", 0.4933, 0, 0.7338], ["Se", "2a", 0.8373, 0, 0.1153]], "relaxed_in": "r²SCAN", "starting_structure": "a calculated one, made by putting other elements into a structure from the Materials Project or the Crystallography Open Database and relaxing it with the learned potential PET-OMat"}, "values": {"host_band_gap_eV": 1.79, "stable_charges": [1, -1], "further_charges_may_be_stable": true, "transition_levels": [{"charges": "+1/-1", "above_valence_band_eV": 1.51, "below_conduction_band_eV": 0.28}], "formation_energy_with_fermi_level_at_valence_band_top_eV": {"+1": -0.21, "-1": 2.82}, "formation_energy_with_fermi_level_in_mid_gap_eV": 0.68, "growth_for_these_energies": {"favours_the_defect": "most", "chemical_potentials_from_elements_at_0_K_eV": {"Ga": -0.47, "Be": -0.96}, "in_equilibrium_with": ["the phases into which the crystal would decompose, in its place", "solid BeSe from the Materials Project", "solid GaSe from the Materials Project"]}, "opposite_growth": {"chemical_potentials_from_elements_at_0_K_eV": {"Ga": -1.34, "Be": -1.4}, "in_equilibrium_with": ["the phases into which the crystal would decompose, in its place", "solid BeSe from the Materials Project", "solid CuGaSe₂ from the Materials Project", "solid Cu₂GaSe₃ from OQMD"], "adds_to_formation_energy_eV": 0.43}}, "ground_state": {"method": "r²SCAN", "program": "our DFT code", "energy_above_hull_meV_per_atom": 27, "magnetic_order": "none"}, "notes_on_the_results": {"notes": ["Aligned by the mean electrostatic potential, HSE06's valence-band top lies 0.58 eV below r²SCAN's, and its conduction-band bottom 0.18 eV above r²SCAN's, whose gap is 1.03 eV with the supercell's settings. Unless it is said below, a deep level stays put while those edges move, so its depth changes by that edge's shift.", "The level (+1/−1) takes more than one electron at once, but there the charge 0 lies 0.08 eV higher with its electron self-trapped (and its self-interaction taken out), so near that a negative U isn't shown.", "At a charge of +1, it has 4 Se at 2.35 to 2.41 Å, where Be had 4 Se at 2.20 to 2.28 Å. At a charge of −1, it has 2 Cu at 2.55 to 2.57 Å, 3 Se at 2.58 to 2.61 Å and 1 Ga at 2.93 Å, where Be had 4 Se at 2.20 to 2.28 Å (of which 1 Se is now 3.88 Å away), and lies 1.7 Å off the site.", "These energies put the crystal 27 meV per atom above its competing phases of other formulas, which is within the functional's error, so it is taken as level with them, which narrows the chemical potentials' range or fixes them.", "The following capture's numbers are only for information, and aren't settled, since one of its two states is never stable. At a charge of 0 the defect can capture a hole from the valence-band top, which frees 1.60 eV. The atoms then move, by 4.5 amu^½ Å in mass-weighted distance, and give 0.52 eV to phonons, so the emission peaks at 1.08 eV. Of that relaxation, 0.05 eV is the correction for the cell's size, mostly for the ions' polarisation beyond it. The motion and its forces are only those within the cell. By the forces that set off that motion, the phonons' mean energy is 25 meV, and so the Huang–Rhys factor is 21. That makes the band 0.27 eV wide at half its height in the cold, and 0.40 eV at 300 K. The two states' parabolas cross 0.56 eV up, which is the classical barrier to capture without light. Any error in HSE06's gap passes into these energies. This capture is at the level (+1/0), 1.60 eV above the valence-band top and 0.20 eV below the conduction-band bottom. That isn't among the levels above, since the state at a charge of 0 misses being stable by 0.08 eV where it comes nearest. In that state the electron traps itself. 32% of its orbital is on one Ga, with 35% in all on three Se nearby. The Ga's 4 bonds to Se, of 2.35 to 2.41 Å, lengthen by 0.12 Å. The Ga moves 0.21 Å relative to those neighbours.", "With the Fermi level at the valence-band top, the formation energy is 1.39 eV at a charge of 0. By these runs that charge is never stable.", "With the Fermi level less than 0.21 eV above the valence-band top its energy is below zero, so it would form until it had pushed the Fermi level back."], "on_the_method": {"known_error": "This sort of defect wasn't checked systematically, but donors' levels deeper than 0.1 eV were 0.4 eV from measured ones on average, and anion vacancies' 0.6 eV; formation energies were 0.5 eV off for Schottky and Frenkel pairs, nearly all in halides, and a like calculation of neutral oxygen vacancies was 0.8 eV off."}}, "run_times": {"this_property": ["Our DFT code, r²SCAN single point (6 atoms, 72 k-points): 5 s on 4 vCPUs (AMD EPYC 9R45).", "Our DFT code, HSE06 single point with band energies (6 atoms, 135 k-points, bands at 4 k-points): 91 s on 16 vCPUs (AMD EPYC).", "Our DFT code, r²SCAN single point with band energies (6 atoms, 144 k-points, bands at 4 k-points): 9 s on 4 vCPUs (AMD EPYC).", "Our DFT code, r²SCAN DFPT Γ-point phonons, permittivity and Born charges with their ground state (6 atoms, 192 k-points, 1,296-point k-mesh for the density and further k-points of its own for the field's response): 2.0 min on 16 vCPUs (AMD EPYC).", "pydefect, finite-size charge corrections, 19 runs: 2 to 3 s each on 4 vCPUs, summing to 41 s.", "Its runs, timed or not, include those on the perfect crystal, and any on an element, but not those behind its hull of competing phases."]}}